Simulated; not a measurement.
{"formula": "Sc7Ir2S2", "space_group": "Imm2", "property": "optical response and colour of a metal", "method": {"name": "r²SCAN", "program": "dft", "known_error": "In our tests on 21 metals, its reflectance near 633 nm missed the measured one by 4 percentage points in the median, but by 19 to 28 in copper, TiN and AuAl₂, and in an earlier test by 38 in VN."}, "notes": ["The spectrum is that of independent particles, without local fields or spin–orbit coupling. The free electrons' damping isn't calculated, but taken as 0.1 eV. The transitions between bands are smeared by 0.1 eV, and their lifetimes, which would smooth peaks and dips, are left out.", "A reflectance is a flat surface's at normal incidence, and the colour is that of its mirror reflection in daylight. They and ε are means over polarisations. The film is free-standing and has that mean ε, and the sunlight is AM1.5G. The sphere is far smaller than the wavelength, and a value for a range is a mean over photon energy. The dip is the lowest clear local minimum from 390 to 750 nm, and its place is only rough.", "The lowest plasmon is taken as the first energy at which ε₁ rises through zero with an ε₂ under 2, or under 5 if that zero is sharp. The strongest peak of energy loss can lie far higher. Over 8 eV ε₁ often grazes zero, so the plasmon can be many eV wide, and another zero could have counted. Its energy hasn't been tested against measurement."], "structure": {"cell": {"a": 3.656, "b": 13.747, "c": 8.47}, "sites": [["Sc", "2a", 0, 0, 0], ["Sc", "4d", 0, 0.1199, 0.4088], ["Sc", "4d", 0, 0.3191, 0.6302], ["Sc", "4d", 0, 0.3653, 0.2502], ["Ir", "4d", 0, 0.2368, 0.9317], ["S", "2a", 0, 0, 0.655], ["S", "2b", 0, 0.5, 0.7517]], "relaxed_in": "r²SCAN", "starting_structure": "a calculated one, made by putting other elements into a structure from the Materials Project or the Crystallography Open Database and relaxing it with the learned potential PET-OMat"}, "values": {"unscreened_plasma_energy_of_free_electrons_eV": 1.37, "least_unscreened_plasma_energy_over_polarisations_eV": 0.79, "polarisation_of_plasmon_and_onset": "along a", "lowest_plasmon_eV": 10.65, "interband_onset_eV": null, "reflectance_percent": {"450 nm": 34, "550 nm": 40, "633 nm": 47, "650 nm": 47}, "permittivity_at_633_nm": {"ε1": 1.0, "ε2": 13}, "dip_in_reflectance": {"wavelength_nm": 440, "reflectance_percent": 34}, "interband_ε2": {"0.5 eV": 52, "0.75 eV": 41, "1 eV": 35, "1.25 eV": 27, "1.5 eV": 20, "2 eV": 13, "3 eV": 9.6, "5 eV": 8.5}, "colour_CIELAB": {"L*": 70, "a*": 4, "b*": 8, "C*": 9}, "sunlight_absorbed_by_an_opaque_piece_percent": 51, "daylight_through_a_10_nm_film_percent": 40, "width_of_hyperbolic_range_eV": 0.0, "absorption_of_a_small_sphere_in_water_um2_per_um3": {"400 to 700 nm": 17, "700 to 1350 nm": 6.2}, "mean_interband_ε2_from_800_to_2500_nm": 34}, "ground_state": {"method": "r²SCAN", "program": "dft", "energy_above_hull_meV_per_atom": 34, "magnetic_order": "none"}, "notes_on_the_results": {"notes": ["The free electrons' plasma energy is 1.37 eV (2.1 along a, 0.8 along b and 0.8 along c). The plasmon is given for light polarised along a, where the crystal conducts best. That polarisation's ε₁ first rises through zero at 0.20 eV, but with an ε₂ of 93 that is too damped to count as a plasmon. The lowest zero that is sharp, or has little loss, is the plasmon at 10.65 eV.", "Up to 8 eV, the mean ε₂ of the transitions between bands has a local peak of 14 at 3.6 eV. For light polarised along a, the ε₂ of the transitions between bands is already over 1 at 0.3 eV, the lowest energy that is looked at, so no onset is given. A clear window, in which it stays under 1 just above the plasmon, is looked for only where the plasmon lies under 5 eV.", "At 633 nm, by axis, ε is −3.8 + 14i along a, 6.3 + 12i along b and 0.54 + 13i along c. Depending on the polarisation, it reflects 54% along a, 40% along b and 46% along c, a contrast of 14 points.", "The absorption of a small sphere of it in water has no strong, clear peak between 0.5 and 5 eV, but rises to 59 μm² per μm³ by 5 eV. The sphere's plasmon needs ε₁ near −3.5 and a small ε₂.", "From 1.00 eV to 2.35 eV, ε₁ is negative for one polarisation and positive for another, and that is the widest of several such stretches. But to count as hyperbolic it has to be larger in size than ε₂ in both, and no such range is 0.05 eV wide. Within that stretch it comes nearest at 1.68 eV, where ε is −6.9 + 17i along a, 5.6 + 13i along b and −1.3 + 15i along c."]}, "run_times": {"this_property": ["r²SCAN single point with independent-particle optics (11 atoms, 288 k-points, 72-point k-mesh for the optics, 170 bands, k·p interpolation between the k-points): 2.5 min on 4 vCPUs (AMD EPYC)."]}}